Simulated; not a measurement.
{"formula": "Cs2NdSmSe4", "space_group": "P2/m", "property": "effective masses", "method": {"name": "r²SCAN+rVV10 without spin–orbit coupling or phonons, as the bare bands' conductivity masses, averaged over each edge's carriers at 300 K", "program": "Our DFT code and BoltzTraP2 26.3.1", "known_error": "We have no test with 4f electrons in the core, and in our tests against HSE06 with spin–orbit coupling, r²SCAN's mean masses were 8% off for the electrons of 12 semiconductors and 13% off for the holes of nine, which were mostly too light."}, "notes": ["A carrier's mass is the harmonic mean over directions.", "The distance to the next band is the least at one k-point, among the states within 0.1 eV of the edge.", "Real 4f levels, which are left out, can lie within the gap, and then take the place of a band edge.", "Coordinates of k are in the reciprocal axes of the conventional cell.", "The remaining notes are on the crystal's structure and ground state.", "Nd and Sm are calculated as trivalent, with their 4f electrons held in the core, so those moments and levels are left out. Their PAW files are pslibrary's, regenerated with an added f projector that was set by agreement with VASP.", "Sm's empty 4f level may really lie below the conduction band, and narrow the gap.", "The gap in r²SCAN+rVV10 is usually too narrow, unless a real 4f level lies inside it."], "structure": {"cell": {"a": 7.482, "b": 4.322, "c": 8.703, "beta": 106.64}, "sites": [["Cs", "1a", 0, 0, 0], ["Cs", "1e", 0.5, 0.5, 0], ["Nd", "1f", 0, 0.5, 0.5], ["Sm", "1g", 0.5, 0, 0.5], ["Se", "2m", 0.2335, 0, 0.6919], ["Se", "2n", 0.2728, 0.5, 0.3094]], "relaxed_in": "r²SCAN+rVV10", "starting_structure": "a calculated one from the Alexandria database"}, "values": {"electron_mass_mₑ": 0.49, "electron_masses_by_direction_mₑ": {"at 3° from the normal to the ab plane": 0.61, "across that direction": 0.45}, "electron_density_of_states_mass_mₑ": 1.1, "effective_density_of_conduction_states_at_300_K_per_cm3": 3e+19, "conduction_bottom_at": "zone-boundary point k = (0.5, 0.5, −0.5)", "distance_to_the_next_conduction_band_eV": 0.0, "hole_mass_mₑ": 0.76, "hole_masses_by_direction_mₑ": {"along a": 0.55, "along b": 0.55, "normal to the ab plane": 3.4}, "hole_density_of_states_mass_mₑ": 1.5, "effective_density_of_valence_states_at_300_K_per_cm3": 4.5e+19, "valence_top_at": "Γ", "distance_to_the_next_valence_band_eV": 0.0}, "ground_state": {"method": "r²SCAN+rVV10", "program": "our DFT code", "energy_above_hull_meV_per_atom": 2, "magnetic_order_without_4f_moments": "none"}, "notes_on_the_results": {"notes": ["The conduction band comes within 0.02 eV of its bottom at Γ too.", "Two bands meet at the valence top, to within 5 meV."]}, "run_times": {"this_property": ["Our DFT code, r²SCAN+rVV10 single point with band energies, 6 runs (8 atoms, 36 k-points): from 7 s (bands at 63 k-points) to 16 s (bands at 320 k-points) on 16 vCPUs (Intel Xeon), summing to 72 s.", "BoltzTraP2, band interpolation and Boltzmann transport (8 atoms, 6 bands, 680 irreducible k-points): 32 s on 4 vCPUs (AMD EPYC).", "Together these used 21 vCPU-minutes."]}}